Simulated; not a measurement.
{"formula": "C4H14O8P2Zn", "space_group": "C2/c", "property": "spin–orbit splittings at the band edges", "method": {"name": "r²SCAN with spin–orbit coupling", "program": "dft", "known_error": "In our tests on 11 semiconductors with no atom heavier than tellurium, r²SCAN's split-off energies were typically 5% under the measured ones (in Carrier and Wei, arXiv:cond-mat/0403409), while its gaps are usually too narrow, and its spin splittings have had only one test against measurement (Sakano et al., arXiv:1205.3005)."}, "notes": ["The bands, and so the gap, were made self-consistent with spin–orbit coupling, with no atom moved.", "The crystal has an inversion, which with time reversal keeps every level twofold, so no band's spins are split.", "Coordinates of k are in the reciprocal axes of the conventional cell.", "The remaining notes are on the crystal's structure and ground state.", "The gap in r²SCAN+rVV10 is typically 20 to 30% too narrow, by our tests."], "caution": "The crystal's structure or ground state is in some doubt; see the notes after the results.", "values": {"r²SCAN_gap_without_the_coupling_eV": 6.02, "r²SCAN_gap_with_the_coupling_eV": 6.02, "valence_top_at": "near k = (0.67, 0, −0.25)", "conduction_bottom_at": "Γ", "valence_spin_splitting_meV": 0, "valence_spin_splitting_coefficient_α_eV_Å": 0, "conduction_spin_splitting_meV": 0, "conduction_spin_splitting_coefficient_α_eV_Å": 0}, "structure": {"cell": {"a": 18.285, "b": 7.991, "c": 8.273, "beta": 116.03}, "sites": [["Zn", "4e", 0, 0.0588, 0.25], ["H", "8f", 0.0506, 0.3085, 0.0421], ["H", "8f", 0.1005, 0.3772, 0.9416], ["H", "8f", 0.1056, 0.4726, 0.6574], ["H", "8f", 0.1596, 0.2659, 0.3744], ["H", "8f", 0.1936, 0.0212, 0.5882], ["H", "8f", 0.2149, 0.3995, 0.5565], ["H", "8f", 0.2467, 0.1581, 0.7706], ["C", "8f", 0.1968, 0.1504, 0.6348], ["C", "8f", 0.2111, 0.2708, 0.5079], ["P", "8f", 0.1043, 0.1914, 0.6513], ["O", "8f", 0.0326, 0.198, 0.4634], ["O", "8f", 0.0945, 0.0671, 0.7785], ["O", "8f", 0.099, 0.3729, 0.0582], ["O", "8f", 0.112, 0.3695, 0.7392]], "relaxed_in": "r²SCAN+rVV10", "starting_structure": "a measured one from the Crystallography Open Database"}, "ground_state": {"method": "r²SCAN+rVV10", "program": "dft", "energy_above_hull_meV_per_atom": 42, "magnetic_order": "none"}, "notes_on_the_results": {"notes": ["Without the coupling, neither edge is a threefold level that lies clear of the other bands, so no split-off energy is given.", "The remaining notes are on the crystal's structure and ground state.", "Its volume ends 6% smaller than in the measured structure from which it began."]}, "run_times": {"this_property": ["r²SCAN single point, 2 runs (58 atoms): 12 s (16 k-points) and 17 s (75 k-points) on 16 vCPUs (AMD EPYC).", "r²SCAN single point with band energies, 3 runs (58 atoms, 16 k-points): from 12 s (bands at 15 k-points) to 15 s (bands at 49 k-points) on 16 vCPUs (AMD EPYC), summing to 39 s.", "r²SCAN+SOC single point with band energies (58 atoms, 16 k-points, with a search for the band edges over many further k-points): 42 s on 16 vCPUs (AMD EPYC).", "Together these used 29 vCPU-minutes."]}}